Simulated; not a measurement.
{"formula": "K2SnF8", "space_group": "C2/m", "property": "band gap", "method": {"name": "HSE06, without phonons or spin–orbit coupling, but for the values that name the coupling", "program": "dft"}, "notes": ["HSE06's band edges were sought on its k-mesh, at points where the ground state's bands lie at or near their edges, and where its own levels pointed to a narrower gap. So a place that symmetry doesn't fix is usually taken from those bands, and is only rough.", "The change that spin–orbit coupling makes to the gap is from HSE06 made self-consistent with it.", "Coordinates of k are in the reciprocal axes of the conventional cell."], "caution": "The crystal's structure or ground state is in some doubt; see the notes after the results.", "structure": {"cell": {"a": 12.282, "b": 6.039, "c": 6.638, "beta": 129.39}, "sites": [["K", "4i", 0.248, 0, 0.7369], ["Sn", "2a", 0, 0, 0], ["F", "4i", 0.1694, 0, 0.0233], ["F", "4i", 0.4274, 0, 0.3919], ["F", "8j", 0.0878, 0.2276, 0.2737]], "relaxed_in": "r²SCAN", "starting_structure": "a calculated one from the Alexandria database"}, "values": {"band_gap_eV": 6.15, "gap_type": "indirect, but nearly direct", "valence_top_at": "zone-boundary point k = (1, 0, 0)", "conduction_bottom_at": "near k = (0.44, 0, 0.11)", "least_direct_gap_eV": 6.16, "least_direct_gap_at": "zone-boundary point k = (1, 0, 0)", "band_gap_with_spin_orbit_eV": 6.15, "least_direct_gap_with_spin_orbit_eV": 6.16}, "ground_state": {"method": "r²SCAN", "program": "dft", "energy_above_hull_meV_per_atom": 22, "band_gap_eV": 4.02, "band_gap_with_spin_orbit_eV": 4.02, "magnetic_order": "none"}, "notes_on_the_results": {"notes": ["The remaining notes are on the crystal's structure and ground state.", "The crystal's relaxation moved far from the starting structure."], "on_the_method": {"known_error": "In our tests on 19 halides to which it gave over 6 eV, HSE06 was 2 eV narrower than the measured gap on average."}}, "run_times": {"this_property": ["HSE06 single point with band energies, 2 runs (11 atoms, 3×3×3 k-mesh): 10 s (bands at 2 k-points) and 18 s (bands at 6 k-points) on 16 vCPUs (Intel Xeon).", "HSE06+SOC single point with band energies (11 atoms, 3×3×3 k-mesh, bands at 2 k-points): 1.8 min on 16 vCPUs (Intel Xeon).", "Together these used 37 vCPU-minutes."]}}